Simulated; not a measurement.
{"fragment": "CCCCC", "formula": "C5", "face": "C54-TiSi₂(111)", "about": "Part of a survey of atoms and small clusters of C, B, Si and P, some with N or O, which a precursor or co-reactant might leave in the thermal atomic layer deposition of TiSi2 on itself. The slab was cut from the crystal at rev-vdW-DF2's lattice (a = 4.805, b = 8.267, c = 8.541 Å), and is 6.9 Å thick, with its lowest 42% of atoms held and Si outermost. In rev-vdW-DF2 it had the lowest surface energy of 26 endings of 9 low-index faces that aren't polar, each in its smallest cell, at chemical potentials midway between those of the film's equilibria with its two neighbouring solids. In rev-vdW-DF2's tests of this slab with Cl, CO and an adatom, a finer k-mesh than the energies' moved an energy of adsorption by up to 0.01 eV (1.1%), a wider cell (where the site was the same) by 0.006 eV (0.5%), and more held layers by 0.04 eV (3.5%), where the percentages are of those energies' mean size. The film is taken to be this form of the crystal, though it may grow in another, or be amorphous.", "method": "Plane-wave PAW DFT. rev-vdW-DF2 made the structures and vibrations, from starts that learned potentials proposed, and r²SCAN+rVV10, optB88-vdW and RPBE are single points on those structures. optB88-vdW is close kin to rev-vdW-DF2, so their agreement shows little, and RPBE has no dispersion, so it binds large fragments too weakly. A star marks what is adsorbed. Each fragment is alone in its cell on a clean face, where a film that grows is crowded and rough. Energies are electronic, with no zero-point energy unless they say so. The slab is Ti24Si48, with its lowest 30 atoms held, in a cell of 1.36 nm² by 20 Å, with a dipole correction. Its k-mesh is 2×2 shifted for structures and 3×3 for energies, which are extrapolated from a Gaussian smearing of 0.2 eV. Each energy had a search for lower electronic states. rev-vdW-DF2's also tested for a magnet, and the other methods have spin only where it found one. Free molecules and solids were relaxed in rev-vdW-DF2 too, in cells and meshes of their own, and each method has one cutoff for them and the slab. Atoms count as bonded within 1.22 times the sum of their covalent radii plus 0.1 Å, and hollows of different stacking aren't told apart. Wavenumbers are with the slab held still, so by the reduced mass the stretch of a bond to one of its atoms is too low, by up to about half where that atom is much the lighter.", "search": "The learned potential PET-MAD relaxed 112 starts, which were made by docking it at random sites. It then tried 96 changes to the lowest. Another learned potential relaxed 144 more starts. DFT relaxed 3 of the proposed structures.", "known_errors": ["Against 9 binding energies of H, O and small molecules on Ru, Rh and Ir, derived from measurements, the mean absolute error was 0.33 eV (29% of the mean size) in rev-vdW-DF2, 0.49 (43%) in r²SCAN+rVV10, 0.33 (29%) in optB88-vdW and 0.29 (25%) in RPBE. In rev-vdW-DF2, all of them were too strong. RPBE's error is mostly that of NH₃ and two alkanes, which it binds too weakly or not at all. In rev-vdW-DF2, 7 differences between them of over 0.2 eV (0.61 on average) were 25% off, and 100% had the right sign. So rev-vdW-DF2 missed our pass mark (0.2 eV and 25%, with differences under 50% off and 85% right in sign). Trends between faces are barely tested. No measured case had a halogen, a precursor or a large ligand, or was on Mo or a compound.", "No measured case had B, Si, P, a bare cluster or a C–C scission, and the error in an energy of formation grows with each atom.", "A random 75 early fragments were searched again, about three times as hard and from another seed. In rev-vdW-DF2 that found a state over 0.1 eV lower (3% of a mean formation energy) in 6 of them, by at most 0.8 eV. The larger ones among them had had about 50 to 65 starts on PET-MAD, where later ones have 112."], "formation_energy_eV": {"reaction": "5 CH4(g) → CCCCC* + 10 H2(g)", "rev-vdW-DF2": 8.01, "r²SCAN+rVV10": 9.18, "optB88-vdW": 8.01, "RPBE": 9.69, "range": "1.68 eV, 19% of their mean size (1.17 eV without RPBE)", "signs": "agree"}, "formation_energy_per_atom_eV": {"rev-vdW-DF2": 1.6, "r²SCAN+rVV10": 1.84, "optB88-vdW": 1.6, "RPBE": 1.94}, "in_rev-vdW-DF2": {"bonded": "C to 2 Si and 1 Ti; C to 1 Si and 1 Ti (×2); C to 1 Si and 2 Ti; C to 2 Si and 2 Ti", "bonds_to_the_slab_Å": {"C1–Si(s)": [1.88, 1.93], "C1–Ti(s)": [2.25], "C2–Si(s)": [1.94], "C2–Ti(s)": [2.15], "C3–Si(s)": [1.87], "C3–Ti(s)": [2.29], "C4–Si(s)": [1.96], "C4–Ti(s)": [2.53, 2.55], "C5–Si(s)": [1.91, 1.94], "C5–Ti(s)": [2.22, 2.48]}, "own_bonds_Å": {"C1–C2": 1.45, "C2–C3": 1.45, "C3–C4": 1.46, "C4–C5": 1.47}, "bader_charge_e": -5.42, "bader_charges_e": {"C1": -1.5, "C2": -0.76, "C3": -0.81, "C4": -0.74, "C5": -1.61}, "work_function_eV": {"clean": 4.68, "with_it": 4.81}, "d_band_centre_of_the_bonded_atoms_when_clean_eV": 1.1, "largest_move_of_a_slab_atom_Å": 0.59, "wavenumbers_cm-1": "314 346 439 469 485 522 570 629 651 666 794 974 1046 1129 1188", "poses_and_their_eV_above_it_on_the_structures_mesh": [["C to 2 Si and 1 Ti; C to 1 Si and 1 Ti (×2); C to 1 Si and 2 Ti; C to 2 Si and 2 Ti", 0.0], ["C to 2 Si and 1 Ti; C to 1 Si and 1 Ti (×3); C to 1 Si and 2 Ti", 0.47]], "structure_Å": "C1 0.00 0.00 0.81; C2 -0.18 1.43 0.92; C3 -1.52 1.93 0.67; C4 -2.54 0.92 0.39; C5 -3.98 1.10 0.13; Ti(s) -0.51 0.99 -1.15; Si(s) 1.39 -0.62 -0.30; Si(s) -1.69 -0.85 0.43; Si(s) 1.06 2.73 0.19; Si(s) -1.56 3.44 -0.44; Ti(s) -3.29 1.73 -1.89; Ti(s) -6.20 1.00 -0.96; Si(s) -4.35 -0.62 -0.69; Si(s) -4.68 2.87 0.19"}, "run_times": ["a search for a fragment's poses with the learned potential PET-MAD (77 atoms): 387 s on 16 vCPUs (AMD EPYC).", "relaxations with a learned potential, and not DFT (77 atoms): 15 s on one shared H100.", "rev-vdW-DF2 relaxation of a slab, 4 runs (72 to 77 atoms): 25 to 117 s each on 16 vCPUs (AMD EPYC, Intel Xeon).", "rev-vdW-DF2 single point on a slab, with a search for lower electronic states, 3 runs (72 to 77 atoms): 29 to 389 s each on 16 vCPUs (AMD EPYC, Intel Xeon).", "r²SCAN+rVV10 single point on a slab, with a search for lower electronic states, 2 runs (72 to 77 atoms): 90 to 244 s each on 16 vCPUs (AMD EPYC, Intel Xeon).", "optB88-vdW single point on a slab, with a search for lower electronic states, 2 runs (72 to 77 atoms): 30 to 46 s each on 16 vCPUs (AMD EPYC, Intel Xeon).", "RPBE single point on a slab, with a search for lower electronic states, 2 runs (72 to 77 atoms): 27 s each on 16 vCPUs (AMD EPYC).", "rev-vdW-DF2 force constants of an adsorbate by finite differences in the DFT code (77 atoms): 412 s on 16 vCPUs (Intel Xeon)."]}